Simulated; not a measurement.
{"formula": "AgBS2", "space_group": "R3c", "property": "point defect", "of": {"defect": "P on S's site", "site": ["S", "18b", 0.131, 0.0229, 0.1217]}, "method": {"name": "r²SCAN supercell at one k-point, searched from several starting structures in PBEsol, corrected for its size, and set against HSE06's band edges", "program": "VASP 6.6.1, with our DFT code for the band edges and the permittivity, and pydefect 0.10.1 for the correction", "known_error": "Twenty-four acceptors' levels were 0.26 eV from measured ones on average, and mostly too deep, and localised holes were up to 0.8 eV too deep; formation energies were 0.5 eV off for Schottky and Frenkel pairs, nearly all in halides, and a like calculation of neutral oxygen vacancies was 0.8 eV off."}, "notes": ["The remaining notes are on the crystal's structure and ground state.", "r²SCAN puts Cu's and Ag's filled d levels too high, so such a compound's gap is typically 0.6 to 1.1 eV too narrow, and can close."], "caution": "Some of these results are doubtful; see the notes after them.", "structure": {"cell": {"a": 15.517, "c": 7.322}, "sites": [["Ag", "18b", 0.0131, 0.4686, 0], ["B", "18b", 0.021, 0.1208, 0.6265], ["S", "18b", 0.0429, 0.2461, 0.6417], ["S", "18b", 0.131, 0.0229, 0.1217]], "relaxed_in": "r²SCAN", "starting_structure": "a guess, made by putting other elements into another crystal's structure, and relaxing or resizing it with learned potentials"}, "values": {"host_band_gap_eV": 3.04, "stable_charges": [0, -1], "further_charges_may_be_stable": true, "transition_levels": [{"charges": "0/-1", "above_valence_band_eV": 0.74, "below_conduction_band_eV": 2.29}], "formation_energy_with_fermi_level_at_valence_band_top_eV": {"0": 2.05, "-1": 2.8}, "formation_energy_with_fermi_level_in_mid_gap_eV": 1.28, "growth_for_these_energies": {"favours_the_defect": "most", "chemical_potentials_from_elements_at_0_K_eV": {"P": -0.36, "S": -0.43}, "in_equilibrium_with": ["solid BP from the Materials Project", "solid Ag₇PS₆ from the Materials Project"]}, "unpaired_electrons": {"0": 1, "-1": 0}}, "ground_state": {"method": "r²SCAN", "program": "our DFT code", "energy_above_hull_meV_per_atom": 0, "magnetic_order": "none"}, "notes_on_the_results": {"notes": ["Charges from +1 to −1 were calculated, in a supercell of 48 atoms whose images lie 10.2 Å apart. There, at one mean-value k-point, away from Γ, VASP relaxed ten defect structures with PBEsol, and then, with r²SCAN, the best at each charge that the defect held. A relaxation stops, often at its first step in the second functional, once it is predicted to gain under 4 meV more in the first or 8 meV in the second, and that gain is counted. One that runs out of steps may have up to 50 meV left. The size correction (after Kumagai and Oba) uses a static permittivity of 5.0 to 7.4 by axis. Of two sites it is on the one that is lowest at a charge of −1, by 0.10 eV in PBEsol. Its other charges were started only there, and on another site its levels may differ.", "Aligned by the mean electrostatic potential, HSE06's valence-band top lies 0.47 eV below r²SCAN's, and its conduction-band bottom 0.24 eV above r²SCAN's, whose gap is 2.33 eV with the supercell's settings. Unless it is said below, a deep level stays put while those edges move, so its depth changes by that edge's shift.", "At the level (0/−1) the hole is localised on a single P (one with 2 Ag and 2 B neighbours), though it is at the point of spreading. Its energy is taken from the orbital that it empties, in the distorted cell with that orbital filled, since r²SCAN would spread it out, and moves with the valence-band top from r²SCAN to HSE06. In our tests holes that spread this far over their neighbours came out 0.2 to 0.3 eV too deep in a cell of the usual size. It isn't known whether the defect can turn positive, since no starting structure put a second hole into the first one's distortion.", "At a charge of −1, it has 2 B at 1.85 Å and 1 Ag at 2.51 Å, where S had 2 B at 1.81 Å, and one Ag atom has moved 1.1 Å off its site. At a charge of 0 the defect has the localised hole. 38% of its orbital is on one P, with 14% in all on two S nearby. The P's 2 bonds to B, of 1.85 Å, lengthen by 0.08 Å, and its 2 bonds to Ag, of 2.51 to 2.76 Å, lengthen by between 0.06 and 0.17 Å.", "The following capture's numbers are only for information, and aren't settled, since the carrier is loosely trapped, and in GaN such a one's emission came out 0.8 eV too low. At a charge of 0 the defect can capture an electron from the conduction-band bottom, which frees 2.29 eV. The atoms then move, by 2.5 amu^½ Å in mass-weighted distance, and give 0.36 eV to phonons, so the emission peaks at 1.93 eV. Of that relaxation, 0.09 eV is the correction for the cell's size, mostly for the ions' polarisation beyond it. The motion and its forces are only those within the cell. By the forces that set off that motion, the phonons' mean energy is 89 meV, and so the Huang–Rhys factor is 4.1. That makes the band 0.43 eV wide at half its height in the cold, and 0.44 eV at 300 K. The two states' parabolas cross 2.5 eV up, which is the classical barrier to capture without light. Any error in HSE06's gap passes into these energies.", "With the Fermi level less than 0.24 eV below the conduction-band bottom its energy is below zero, so it would form until it had pushed the Fermi level back.", "Only the nearest neighbours are listed, so longer bonds may be left out. HSE06 often makes so wide a gap too narrow, by a few tenths of an eV or, in the widest, by over 2 eV, so levels may lie further from one edge or both than is given, and one just inside the true gap may be missed. The edges' error also passes into the formation energies of charged states, and of those with a shallow or localised carrier.", "The remaining notes are on the crystal's structure and ground state.", "Only estimates put some other structures of this formula higher, so one may still be lower. They rest partly on stored DFT results in our DFT code's r²SCAN+rVV10, shifted by a fit to the scale of our DFT code's r²SCAN, and partly on a structure that a learned potential relaxed, and DFT didn't."]}, "run_times": {"this_property": ["Our DFT code, r²SCAN single point (24 atoms, 28 k-points): 29 s on 4 vCPUs (Intel Xeon).", "Our DFT code, HSE06 single point with band energies (24 atoms, 28 k-points, bands at 2 k-points): 3.8 min on 16 vCPUs (AMD EPYC).", "Our DFT code, r²SCAN single point with band energies (24 atoms, 54 k-points, bands at 4 k-points): 52 s on 4 vCPUs (Intel Xeon).", "Our DFT code, r²SCAN DFPT Γ-point phonons, permittivity and Born charges with their ground state (24 atoms, 32 k-points, further k-points of its own for the field's response): 95 s on 16 vCPUs (AMD EPYC).", "pydefect, finite-size charge corrections, 13 runs: 2 to 3 s each on 4 vCPUs (Intel Xeon), summing to 27 s.", "Its runs, timed or not, include those on the perfect crystal, and any on an element, but not those behind its hull of competing phases."]}}